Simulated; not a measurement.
{"series": "an adatom's exchange into the top layer, as the dopant changes (its sublattice: cation sites; crystal: GaP; face: (110); cover: none)", "what_changes": "the dopant", "about": "These values are gathered from the members' own records, and the series may have further members that aren't given here. A pair of members is compared in the methods that have both. The methods disagree on it if two put it in opposite orders, each by more than any stated margin, and it's otherwise too close to tell if one is within that margin. Signs are counted likewise. A percentage is null where the mean size is within the margin. Agreement between methods doesn't show that they're right.", "quantities": [{"quantity": "the barrier from the lowest earlier minimum on the surface to the saddle, in eV", "methods_and_checks": ["Plane-wave PAW DFT on slabs in the DFT code, with no zero-point terms. A learned potential proposed the structures, r²SCAN+rVV10 converged them, and any other method is a single point on those. This sort of step hasn't been checked against measurements. Where 17 of our saddles' energies from the gas were set against experiments, mostly for small molecules on silicon and metals, r²SCAN+rVV10 was off by 0.38 eV on average (70% of their mean size), and too low in 16. On the same structures the error was 0.30 eV (55%) in rev-vdW-DF2, 0.28 eV (51%) in RPBE. RPBE has no dispersion term, so can put a state that dispersion binds, as it does a large adsorbed molecule, far too high. The methods' agreement is therefore also counted without it."], "members": [{"member": "Al", "note": "No path was found."}, {"member": "Be", "r²SCAN+rVV10": 0.43, "HSE06-D3(BJ)": 0.41, "rev-vdW-DF2": 0.36, "RPBE": 0.39, "ωB97M-V": 0.41}, {"member": "Mg", "r²SCAN+rVV10": 1.25, "HSE06-D3(BJ)": 1.31, "rev-vdW-DF2": 1.07, "RPBE": 0.99, "ωB97M-V": 1.24}, {"member": "Si", "r²SCAN+rVV10": 0.83, "HSE06-D3(BJ)": 0.84, "rev-vdW-DF2": 0.55, "RPBE": 0.47}, {"member": "Zn", "r²SCAN+rVV10": 1.34, "HSE06-D3(BJ)": 1.4, "rev-vdW-DF2": 1.27, "RPBE": 1.3, "ωB97M-V": 1.34}], "agreement": {"margin": 0.03, "all methods but RPBE": {"on_each_member's_sign": {"agree": 4, "disagree": 0}, "on_each_pair's_order": {"agree": 6, "disagree": 0}}, "all methods": {"on_each_member's_sign": {"agree": 4, "disagree": 0}, "on_each_pair's_order": {"agree": 6, "disagree": 0}}, "HSE06-D3(BJ) against r²SCAN+rVV10": {"on_each_member's_sign": {"agree": 4, "disagree": 0}, "on_each_pair's_order": {"agree": 6, "disagree": 0}, "mean_difference": 0.0275, "mean_absolute_difference_as_percent_of_the_mean_size": 3.9, "mean_absolute_difference_in_changes_between_members_as_percent_of_their_mean_size": 9.2}, "rev-vdW-DF2 against r²SCAN+rVV10": {"on_each_member's_sign": {"agree": 4, "disagree": 0}, "on_each_pair's_order": {"agree": 6, "disagree": 0}, "mean_difference": -0.15, "mean_absolute_difference_as_percent_of_the_mean_size": 15.6, "mean_absolute_difference_in_changes_between_members_as_percent_of_their_mean_size": 23.5}, "ωB97M-V against r²SCAN+rVV10": {"on_each_member's_sign": {"agree": 3, "disagree": 0}, "on_each_pair's_order": {"agree": 3, "disagree": 0}, "mean_difference": -0.01, "mean_absolute_difference_as_percent_of_the_mean_size": 1.0, "mean_absolute_difference_in_changes_between_members_as_percent_of_their_mean_size": 2.2}, "RPBE against r²SCAN+rVV10": {"on_each_member's_sign": {"agree": 4, "disagree": 0}, "on_each_pair's_order": {"agree": 6, "disagree": 0}, "mean_difference": -0.175, "mean_absolute_difference_as_percent_of_the_mean_size": 18.2, "mean_absolute_difference_in_changes_between_members_as_percent_of_their_mean_size": 37.5}}}, {"quantity": "the largest rise on the whole way from the reactants to the products, any desorption included, in eV", "methods_and_checks": ["Plane-wave PAW DFT on slabs in the DFT code, with no zero-point terms. A learned potential proposed the structures, r²SCAN+rVV10 converged them, and any other method is a single point on those. This sort of step hasn't been checked against measurements. Where 17 of our saddles' energies from the gas were set against experiments, mostly for small molecules on silicon and metals, r²SCAN+rVV10 was off by 0.38 eV on average (70% of their mean size), and too low in 16. On the same structures the error was 0.30 eV (55%) in rev-vdW-DF2, 0.28 eV (51%) in RPBE. RPBE has no dispersion term, so can put a state that dispersion binds, as it does a large adsorbed molecule, far too high. The methods' agreement is therefore also counted without it."], "members": [{"member": "Al", "note": "No path was found."}, {"member": "Be", "r²SCAN+rVV10": 0.43, "HSE06-D3(BJ)": 0.41, "rev-vdW-DF2": 0.36, "RPBE": 0.39, "ωB97M-V": 0.41}, {"member": "Mg", "r²SCAN+rVV10": 1.25, "HSE06-D3(BJ)": 1.31, "rev-vdW-DF2": 1.07, "RPBE": 0.99, "ωB97M-V": 1.24}, {"member": "Si", "r²SCAN+rVV10": 0.83, "HSE06-D3(BJ)": 0.84, "rev-vdW-DF2": 0.55, "RPBE": 0.47}, {"member": "Zn", "r²SCAN+rVV10": 1.34, "HSE06-D3(BJ)": 1.4, "rev-vdW-DF2": 1.27, "RPBE": 1.3, "ωB97M-V": 1.34}], "agreement": {"margin": 0.03, "all methods but RPBE": {"on_each_member's_sign": {"agree": 4, "disagree": 0}, "on_each_pair's_order": {"agree": 6, "disagree": 0}}, "all methods": {"on_each_member's_sign": {"agree": 4, "disagree": 0}, "on_each_pair's_order": {"agree": 6, "disagree": 0}}, "HSE06-D3(BJ) against r²SCAN+rVV10": {"on_each_member's_sign": {"agree": 4, "disagree": 0}, "on_each_pair's_order": {"agree": 6, "disagree": 0}, "mean_difference": 0.0275, "mean_absolute_difference_as_percent_of_the_mean_size": 3.9, "mean_absolute_difference_in_changes_between_members_as_percent_of_their_mean_size": 9.2}, "rev-vdW-DF2 against r²SCAN+rVV10": {"on_each_member's_sign": {"agree": 4, "disagree": 0}, "on_each_pair's_order": {"agree": 6, "disagree": 0}, "mean_difference": -0.15, "mean_absolute_difference_as_percent_of_the_mean_size": 15.6, "mean_absolute_difference_in_changes_between_members_as_percent_of_their_mean_size": 23.5}, "ωB97M-V against r²SCAN+rVV10": {"on_each_member's_sign": {"agree": 3, "disagree": 0}, "on_each_pair's_order": {"agree": 3, "disagree": 0}, "mean_difference": -0.01, "mean_absolute_difference_as_percent_of_the_mean_size": 1.0, "mean_absolute_difference_in_changes_between_members_as_percent_of_their_mean_size": 2.2}, "RPBE against r²SCAN+rVV10": {"on_each_member's_sign": {"agree": 4, "disagree": 0}, "on_each_pair's_order": {"agree": 6, "disagree": 0}, "mean_difference": -0.175, "mean_absolute_difference_as_percent_of_the_mean_size": 18.2, "mean_absolute_difference_in_changes_between_members_as_percent_of_their_mean_size": 37.5}}}, {"quantity": "the reaction energy, in eV", "methods_and_checks": ["Plane-wave PAW DFT on slabs in the DFT code, with no zero-point terms. A learned potential proposed the structures, r²SCAN+rVV10 converged them, and any other method is a single point on those. This sort of step hasn't been checked against measurements. Where 17 of our saddles' energies from the gas were set against experiments, mostly for small molecules on silicon and metals, r²SCAN+rVV10 was off by 0.38 eV on average (70% of their mean size), and too low in 16. On the same structures the error was 0.30 eV (55%) in rev-vdW-DF2, 0.28 eV (51%) in RPBE. RPBE has no dispersion term, so can put a state that dispersion binds, as it does a large adsorbed molecule, far too high. The methods' agreement is therefore also counted without it."], "members": [{"member": "Al", "r²SCAN+rVV10": -0.65, "HSE06-D3(BJ)": -0.75, "rev-vdW-DF2": -0.71, "RPBE": -0.76}, {"member": "Be", "r²SCAN+rVV10": -1.28, "HSE06-D3(BJ)": -1.36, "rev-vdW-DF2": -1.36, "RPBE": -1.33, "ωB97M-V": -1.31}, {"member": "Mg", "r²SCAN+rVV10": -0.37, "HSE06-D3(BJ)": -0.39, "rev-vdW-DF2": -0.36, "RPBE": -0.36, "ωB97M-V": -0.4}, {"member": "Si", "note": "In RPBE another of its products lies lower. ", "r²SCAN+rVV10": -0.96, "HSE06-D3(BJ)": -0.99, "rev-vdW-DF2": -1.1, "RPBE": -1.12}, {"member": "Zn", "r²SCAN+rVV10": -0.27, "HSE06-D3(BJ)": -0.26, "rev-vdW-DF2": -0.23, "RPBE": -0.22, "ωB97M-V": -0.23}], "agreement": {"margin": 0.03, "all methods but RPBE": {"on_each_member's_sign": {"agree": 5, "disagree": 0}, "on_each_pair's_order": {"agree": 10, "disagree": 0}}, "all methods": {"on_each_member's_sign": {"agree": 5, "disagree": 0}, "on_each_pair's_order": {"agree": 10, "disagree": 0}}, "HSE06-D3(BJ) against r²SCAN+rVV10": {"on_each_member's_sign": {"agree": 5, "disagree": 0}, "on_each_pair's_order": {"agree": 10, "disagree": 0}, "mean_difference": -0.044, "mean_absolute_difference_as_percent_of_the_mean_size": 6.8, "mean_absolute_difference_in_changes_between_members_as_percent_of_their_mean_size": 10.7}, "rev-vdW-DF2 against r²SCAN+rVV10": {"on_each_member's_sign": {"agree": 5, "disagree": 0}, "on_each_pair's_order": {"agree": 10, "disagree": 0}, "mean_difference": -0.046, "mean_absolute_difference_as_percent_of_the_mean_size": 9.3, "mean_absolute_difference_in_changes_between_members_as_percent_of_their_mean_size": 17.2}, "ωB97M-V against r²SCAN+rVV10": {"on_each_member's_sign": {"agree": 3, "disagree": 0}, "on_each_pair's_order": {"agree": 3, "disagree": 0}, "mean_difference": -0.00667, "mean_absolute_difference_as_percent_of_the_mean_size": 5.2, "mean_absolute_difference_in_changes_between_members_as_percent_of_their_mean_size": 6.9}, "RPBE against r²SCAN+rVV10": {"on_each_member's_sign": {"agree": 5, "disagree": 0}, "on_each_pair's_order": {"agree": 10, "disagree": 0}, "mean_difference": -0.052, "mean_absolute_difference_as_percent_of_the_mean_size": 10.8, "mean_absolute_difference_in_changes_between_members_as_percent_of_their_mean_size": 20.7}}}]}